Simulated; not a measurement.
{"formula": "Na3AgU2Te6", "space_group": "C2/m", "property": "band gap", "method": {"name": "HSE06, without phonons or spin–orbit coupling", "program": "dft", "known_error": "We have no test on such magnets, and in our tests on four magnetic dioxides of actinides HSE06 missed the measured gap by 0.3 eV on average."}, "notes": ["Whether the gap is direct is judged in the zone of the magnetic cell, which is twice as large as the crystal's primitive cell and folds its bands.", "Spin–orbit coupling, which is left out, splits a partly filled f shell, and may change this gap markedly.", "The remaining notes are on the crystal's structure and ground state.", "A partly filled 5f shell has several states in r²SCAN, and a calculation can end in one that is up to 0.1 eV per atom above the lowest, with another gap and another ranking of the magnetic orders.", "The ground state's moments on uranium are the spins alone, without the orbital moments that spin–orbit coupling brings. The real moments on uranium, and their order, may be quite different, or they may vanish.", "r²SCAN+rVV10 can choose the wrong magnetic order, or give one to a crystal that really has none."], "caution": "The crystal's structure or ground state is in some doubt; see the notes after the results.", "values": {"band_gap_eV": 1.44, "gap_type": "indirect", "least_direct_gap_eV": 1.49, "band_gap_with_spin_orbit_eV": null}, "structure": {"cell": {"a": 7.576, "b": 13.204, "c": 7.836, "beta": 108.87}, "sites": [["Na", "2a", 0, 0, 0], ["Na", "4g", 0, 0.3343, 0], ["Ag", "2d", 0, 0.5, 0.5], ["U", "4h", 0, 0.1666, 0.5], ["Te", "4i", 0.2414, 0, 0.7373], ["Te", "8j", 0.247, 0.3314, 0.7338]], "relaxed_in": "r²SCAN+rVV10", "starting_structure": "a calculated one from the Alexandria database"}, "ground_state": {"method": "r²SCAN+rVV10", "program": "dft", "energy_above_hull_meV_per_atom": 38, "band_gap_eV": 0.33, "band_gap_with_spin_orbit_eV": 0.3, "magnetic_order": "antiferromagnetic"}, "notes_on_the_results": {"notes": ["HSE06 with spin–orbit coupling isn't set up here for magnets. The change that the coupling makes in r²SCAN+rVV10 would leave a gap of 1.41 eV, but what it does to this partly filled shell there needn't hold in HSE06.", "The remaining notes are on the crystal's structure and ground state.", "The ground state's band edges weren't searched for again with spin–orbit coupling, so its gap with that may be too wide."]}, "run_times": {"this_property": ["HSE06 single point with band energies, 2 runs (24 atoms, 12 k-points, bands at 7 k-points, spin-polarised): 61 to 62 min each on 32 vCPUs (Intel Xeon).", "PBEsol+U single point, 2 runs (24 atoms, 4 k-points, spin-polarised): 19 to 82 s each on 4 vCPUs.", "PBEsol+U search for the lowest filling of the orbitals (24 atoms, 4 k-points, spin-polarised, light settings): 42 s on 4 vCPUs (Intel Xeon).", "Together these used 65 vCPU-hours."]}}